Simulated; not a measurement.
{"formula": "Sr6RhAu", "space_group": "C2/m", "property": "one free layer's structure and bands, and the energy to peel it off the crystal", "method": {"name": "r²SCAN+rVV10", "program": "dft", "known_error": "In our tests its exfoliation energies lay within the wide scatter of measurements for three crystals and 35% under the one measurement for a fourth, and of gapless layers only graphene has been compared, whose work function it put 0.3 eV too low."}, "notes": ["The layer's values leave out spin–orbit coupling.", "The layer was relaxed with about 14 Å of vacuum between its images, keeping its symmetry, and wasn't tested for distortions or unstable vibrations. Its cell is converged to about 0.3% by its stress, with any steps made between relaxations in fixed cells.", "The space group and the ground state are the bulk crystal's, as are the sizes of the errors in the later notes, though their warnings about the method hold for the layer too."], "caution": "Some of these results are doubtful; see the notes after them.", "structure": {"free_layer": {"layer_group_in_its_standard_setting": "cmmm", "cell": {"a": 7.456, "b": 7.456, "gamma": 105.44}, "columns": ["element", "x", "y", "height_Å"], "atoms": [["Sr", 0.2378, 0.2378, -1.977], ["Sr", 0.7622, 0.7622, -1.977], ["Sr", 0.2438, 0.7562, 0.0], ["Sr", 0.7562, 0.2438, 0.0], ["Sr", 0.2378, 0.2378, 1.977], ["Sr", 0.7622, 0.7622, 1.977], ["Rh", 0.0, 0.0, 0.0], ["Au", 0.5, 0.5, 0.0]], "relaxed_in": "r²SCAN+rVV10"}, "bulk_crystal": {"cell": {"a": 7.479, "b": 12.864, "c": 7.47, "beta": 107.59}, "sites": [["Sr", "4i", 0.2463, 0, 0.7609], ["Sr", "8j", 0.2349, 0.1596, 0.2416], ["Rh", "2a", 0, 0, 0], ["Au", "2d", 0, 0.5, 0.5]], "relaxed_in": "r²SCAN+rVV10", "starting_structure": "a calculated one from the Alexandria database"}}, "values": {"exfoliation_energy_meV_per_Å2": 41.9, "exfoliation_energy_meV_per_atom": 279, "layer_band_gap_eV": 0.0, "layer_states_at_fermi_level_per_eV_per_atom": 0.51, "layer_work_function_eV": 2.35, "layer_magnetic_order": "none", "layer_thickness_between_outermost_nuclei_Å": 3.95, "layer_strain_when_freed_percent": {"least": -1.6, "greatest": 2.3}, "layer_spacing_in_the_crystal_Å": 6.43, "shortest_contact_between_layers_Å": 4.36}, "ground_state": {"method": "r²SCAN+rVV10", "program": "dft", "energy_above_hull_meV_per_atom": 16, "magnetic_order": "none"}, "notes_on_the_results": {"notes": ["Those differ slightly, which adds to the error of any difference between the runs, and can by itself fail a check.", "The shortest contact between the crystal's layers is Sr–Sr, which may be partly a chemical bond, unlike those in the van der Waals crystals of our tests."]}, "run_times": {"this_property": ["r²SCAN+rVV10 single point, 5 runs (8 atoms, 704 k-points): 30 to 38 s each on 16 vCPUs (AMD EPYC), summing to 2.8 min.", "r²SCAN+rVV10 single point, 3 runs (8 atoms, 64 k-points, cell with vacuum): from 21 s to 2.5 min (spin-polarised) on 16 vCPUs (AMD EPYC), summing to 4.7 min.", "r²SCAN+rVV10 single point (8 atoms, 64 k-points, cell with vacuum): 75 s on 4 vCPUs (AMD EPYC).", "r²SCAN+rVV10 relaxation in a fixed cell, 6 runs (8 atoms, 64 k-points, cell with vacuum): from 55 s (3 steps) to 2.4 min (6 steps) on 16 vCPUs (AMD EPYC), summing to 8.4 min.", "r²SCAN+rVV10 single point with band energies (8 atoms, 64 k-points, bands at 68 k-points, cell with vacuum): 38 s on 16 vCPUs (AMD EPYC).", "Together these used 4.5 vCPU-hours."]}}